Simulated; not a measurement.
{"formula": "BaHf2N3", "space_group": "Immm", "property": "electric field gradients and quadrupole couplings", "method": {"name": "r²SCAN", "program": "dft", "known_error": "In our tests on 74 crystals, 83 quadrupole couplings of various elements lay typically 10% from the measured ones, and within 25% four times in five, though small ones can be far off."}, "notes": ["The gradients are for atoms at rest. Vzz is the tensor's principal value of largest size. A coupling is the size of eQVzz/h, for the isotope's tabulated quadrupole moment Q (Stone, IAEA, INDC(NDS)-0833, 2021). A site's number counts its element's sites in the structure's order.", "Spin–orbit coupling is left out, which can move the gradients at and beside Hf. In our tests it moved some heavy elements' by next to nothing, and Bi's in Bi₂Se₃ by over half."], "caution": "Some of these results are doubtful; see the notes after them.", "structure": {"cell": {"a": 3.714, "b": 4.447, "c": 11.172}, "sites": [["Ba", "2a", 0, 0, 0], ["Hf", "4i", 0, 0, 0.3142], ["N", "2c", 0.5, 0.5, 0], ["N", "4j", 0.5, 0, 0.2142]], "relaxed_in": "r²SCAN", "starting_structure": "a calculated one from the Alexandria database"}, "values": {"sites": {"Ba": {"Vzz_1e21_V_per_m2": 14.0, "asymmetry": 0.45, "isotope": "137Ba", "quadrupole_coupling_size_MHz": 80.1, "highest_NQR_line_MHz": 41.3}, "Hf": {"Vzz_1e21_V_per_m2": 6.42, "asymmetry": 0.17, "isotope": "177Hf", "quadrupole_coupling_size_MHz": 523, "highest_NQR_line_MHz": 112}, "N1": {"Vzz_1e21_V_per_m2": -1.96, "asymmetry": 0.24, "Vzz_axis": "along c (towards a neighbouring Hf)", "isotope": "14N", "quadrupole_coupling_size_MHz": 0.97, "highest_NQR_line_MHz": 0.786}, "N2": {"Vzz_1e21_V_per_m2": 1.01, "asymmetry": 0.12, "Vzz_axis": "along c", "isotope": "14N", "quadrupole_coupling_size_MHz": 0.501, "highest_NQR_line_MHz": 0.39}}}, "ground_state": {"method": "r²SCAN", "program": "dft", "energy_above_hull_meV_per_atom": 40, "magnetic_order": "none"}, "notes_on_the_results": {"notes": ["By Löwdin's projections, N1's p orbital along the axis of Vzz holds 1.42 electrons, and the two across it 1.39 each on average; N2's p orbital along the axis of Vzz holds 1.40 electrons, and the two across it 1.42 each on average. These counts move charge from anions to cations, so they compare only between sites with like neighbours, and to about 0.03 electron. In our tests an imbalance of under 0.2 electron followed the gradient poorly.", "At Ba and Hf, a coarser mesh of k-points may change the gradient by up to a quarter, or by 0.04 × 10²¹ V/m² where it is small."]}, "run_times": {"this_property": ["r²SCAN single point with electric field gradients (6 atoms, 4,320 k-points): 17 s on 16 vCPUs (AMD EPYC).", "r²SCAN single point with electric field gradients (6 atoms, 1,920 k-points): 24 s on 4 vCPUs (AMD EPYC).", "r²SCAN single point (6 atoms, 1,125 k-points): 22 s on 4 vCPUs (AMD EPYC).", "Together these used 7.6 vCPU-minutes."]}}